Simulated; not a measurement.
{"formula": "Au2UI8", "space_group": "P-1", "property": "magnetic ground state among collinear orders", "method": {"name": "r²SCAN+rVV10", "program": "dft", "known_error": "On compounds of Ce, Yb and the actinides in our tests, it told rightly whether a magnet has a net moment or is an antiferromagnet in 29 of 41, and gave moments to 30 of 43 that have no magnetic order. Its competing phases and elements may have used any of our builds. Put on one zero, their energies agreed within 0.13 meV per atom in nine of ten, but about one magnetic run in fifty ended in another state."}, "notes": ["The moments are spins alone, and a site's is that within a sphere whose radius is about 0.4 of its atom's shortest bond.", "A label such as I1 counts that element's sites, in the structure's order.", "The values with spin–orbit coupling rest on a further run, with no atom moved and the spins started along c. All the others leave it out. A small change in an actinide's spin doesn't show that the coupling matters little.", "A partly filled 5f shell has several states in r²SCAN, and a calculation can end in one that is up to 0.1 eV per atom above the lowest, with another gap and another ranking of the magnetic orders.", "The moments on uranium are the spins alone, without the orbital moment, which opposes the spin and is usually as large or larger. The real moments on uranium, and their order, may be quite different, or they may vanish.", "r²SCAN puts the filled 5f levels of uranium too high and the empty ones too low, which can close a gap.", "The ground state's band edges weren't searched for again with spin–orbit coupling, so its gap with that may be too wide. The ground state's two gaps alone don't show whether spin–orbit coupling has inverted the bands.", "Without a U, r²SCAN+rVV10 can turn an insulating oxide or halide with moments into a metal.", "r²SCAN+rVV10 can give a metal moments that are too large, or that the real one lacks, and can choose the wrong order."], "caution": "Some of these results are doubtful; see the notes after them.", "structure": {"cell": {"a": 7.477, "b": 7.35, "c": 8.59, "alpha": 90.74, "beta": 105.84, "gamma": 109.79}, "sites": [["Au", "2i", 0.4171, 0.2997, 0.3259], ["U", "1a", 0, 0, 0], ["I", "2i", 0.2437, 0.9241, 0.8172], ["I", "2i", 0.2379, 0.4194, 1.0335], ["I", "2i", 0.2248, 0.4378, 0.5309], ["I", "2i", 0.2444, 0.913, 0.3078]], "relaxed_in": "r²SCAN+rVV10", "starting_structure": "a calculated one from the Alexandria database"}, "values": {"magnetic_order": "antiferromagnetic", "kind_of_order_is_decided_in_this_method": true, "net_moment_μB_per_formula_unit": 0.0, "site_moments_μB": {"Au": [0.07, -0.07], "U": [1.51, -1.51], "I1": [0.07, -0.07], "I2": [0.06, -0.06], "I3": [0.07, -0.07], "I4": [0.05, -0.05]}, "with_spin_orbit": {"sizes_of_spin_moments_μB": {"U": 1.36}}, "without_it_on_the_same_k_points": {"sizes_of_spin_moments_μB": {"U": 1.51}}, "list_of_orders": [{"order": "spins opposed in all of the U–U pairs at 7.34 Å, all at 7.46 Å and all at 8.61 Å", "energy_meV_per_magnetic_atom": -3.9}, {"order": "the ground state's order (spins opposed in all of the U–U pairs at 7.34 Å, all at 7.46 Å and none at 8.61 Å)", "energy_meV_per_magnetic_atom": -3.7}, {"order": "spins opposed in none of the U–U pairs at 7.34 Å, all at 7.46 Å and none at 8.61 Å", "energy_meV_per_magnetic_atom": -3.0}, {"order": "spins opposed in none of the U–U pairs at 7.34 Å, all at 7.46 Å and all at 8.61 Å", "energy_meV_per_magnetic_atom": -2.4}, {"order": "parallel spins", "energy_meV_per_magnetic_atom": 0}]}, "ground_state": {"method": "r²SCAN+rVV10", "program": "dft", "energy_above_hull_meV_per_atom": 39}, "notes_on_the_results": {"notes": ["By their coarse meshes of k-points, the list's energies can be several meV off.", "The crystal's relaxation moved far from the starting structure.", "Spins are opposed in all of the U–U pairs at 7.35 Å and in all at 7.48 Å. The spins form alternating (1 −1 0) layers, 6.0 Å apart. With its spins parallel, the net moment is 1.00 μB per formula unit, which counts the spin outside the spheres too.", "This is the lowest state found from 16 collinear starts. The list's distances and energies, per U, are from rougher runs with fewer k-points, on the structure relaxed from parallel spins. With the two compared states relaxed and with the full k-points, this state lies 4.4 meV per U below parallel spins. The order that is lowest in the list has no final run to set against this one, so the pattern of the opposed spins is in doubt. The list leaves out further states, from −1.9 up."]}}